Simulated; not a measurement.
{"formula": "Li4SrN2", "space_group": "I4_1/amd", "property": "Seebeck coefficient against doping and temperature", "of": {"carriers": "electrons"}, "method": {"name": "Boltzmann equation at a constant relaxation time, on r²SCAN's bands with spin–orbit coupling", "program": "The DFT code and BoltzTraP2 26.3.1", "known_error": "In our only tests with gaps over 1 eV in r²SCAN, on three oxides and TiCoSb, whose gaps reach 2.2 eV, it fell short of all 14 measured coefficients, typically by a third. Our checks add no k-points between the lines that a note describes, so a value can occasionally be off by several times what they show, above all where many bands cross near an edge, as in a supercell."}, "notes": ["Each mass is that of one parabolic band with as many electrons and the same conductivity or Seebeck coefficient.", "The values without an axis are for grains of all orientations side by side.", "While one sign of carrier conducts, the coefficient depends on how the relaxation time changes with energy, and not on its length. The second set of values has scattering in proportion to the density of states, which in doped crystals missed measurements by more, nearly always falling short, and sometimes had the wrong sign.", "Doping only moves the Fermi level in the static crystal's bands, which is crude at 10²¹ per cm³. Phonon drag and polarons are left out, and whether the crystal can be so doped or so heated isn't calculated.", "The remaining notes are on the crystal's structure and ground state.", "The gap in r²SCAN is typically 20 to 30% too narrow, by our tests."], "caution": "Some of these results are doubtful; see the notes after them.", "values": {"net_doping_per_cm3": [1e+18, 1e+19, 1e+20, 1e+21], "seebeck_coefficient_microvolt_per_K": {"300 K": [-341, -158, -45, null], "600 K": [-433, -240, -90, null], "900 K": [-493, -299, -137, null]}, "seebeck_coefficient_with_scattering_by_density_of_states_microvolt_per_K": {"300 K": [-294, -118, -24, null], "600 K": [-381, -191, -47, null], "900 K": [-432, -238, -71, null]}, "seebeck_coefficient_by_axis_microvolt_per_K": {"a": {"300 K": [-341, -158, -45, null], "600 K": [-433, -241, -91, null], "900 K": [-496, -302, -144, null]}, "c": {"300 K": [-340, -158, -45, null], "600 K": [-431, -239, -87, null], "900 K": [-488, -294, -126, null]}}, "conductivity_over_relaxation_time_1e18_per_ohm_m_s": {"300 K": [0.09, 0.88, 7.8, null], "600 K": [0.086, 0.84, 7.6, null], "900 K": [0.081, 0.8, 7.2, null]}, "conductivity_over_relaxation_time_by_axis_1e18_per_ohm_m_s": {"a": {"300 K": [0.081, 0.8, 7.1, null], "600 K": [0.077, 0.76, 6.9, null], "900 K": [0.074, 0.73, 6.7, null]}, "c": {"300 K": [0.11, 1.1, 9.2, null], "600 K": [0.1, 1.0, 8.9, null], "900 K": [0.095, 0.93, 8.3, null]}}, "undoped_seebeck_coefficient_microvolt_per_K": {"900 K": -689}, "undoped_seebeck_coefficient_with_scattering_by_density_of_states_microvolt_per_K": {"900 K": -694}, "undoped_seebeck_coefficient_by_axis_microvolt_per_K": {"a": {"900 K": -660}, "c": {"900 K": -736}}, "undoped_conductivity_over_relaxation_time_1e18_per_ohm_m_s": {"900 K": 0.0039}, "undoped_conductivity_over_relaxation_time_by_axis_1e18_per_ohm_m_s": {"a": {"900 K": 0.0036}, "c": {"900 K": 0.0045}}, "undoped_carriers_of_each_sign_per_cm3": {"900 K": 4.7e+16}, "fermi_level_above_the_conduction_band_bottom_eV": {"300 K": [-0.04, 0.04, 0.23, null], "600 K": [-0.13, 0.0, 0.22, null], "900 K": [-0.25, -0.06, 0.2, null]}, "conductivity_mass_in_electron_masses": {"300 K": [0.31, 0.32, 0.36, null], "600 K": [0.33, 0.33, 0.37, null], "900 K": [0.35, 0.35, 0.39, null]}, "seebeck_mass_in_electron_masses": {"300 K": [0.3, 0.31, 0.33, null], "600 K": [0.31, 0.31, 0.34, null], "900 K": [0.33, 0.34, 0.39, null]}, "highest_power_factor_over_relaxation_time_1e10_W_per_m_K2_s": {"300 K": 4.1, "600 K": 13, "900 K": 26}, "doping_at_that_power_factor_per_cm3": {"300 K": 4e+20, "600 K": 5e+20, "900 K": 6e+20}, "seebeck_coefficient_at_that_power_factor_microvolt_per_K": {"300 K": -40, "600 K": -69, "900 K": -92}, "with_a_coefficient_of_at_least_100_microvolt_per_K": {"highest_power_factor_over_relaxation_time_1e10_W_per_m_K2_s": {"300 K": 2.3, "600 K": 6.3, "900 K": 21}, "doping_at_that_power_factor_per_cm3": {"300 K": 2e+19, "600 K": 5e+19, "900 K": 4e+20}, "seebeck_coefficient_at_that_power_factor_microvolt_per_K": {"300 K": -130, "600 K": -128, "900 K": -100}}, "gap_of_these_bands_eV": 1.33}, "structure": {"origin_choice": 2, "cell": {"a": 3.797, "c": 26.859}, "sites": [["Li", "8e", 0, 0.25, 0.3029], ["Li", "8e", 0, 0.25, 0.7711], ["Sr", "4a", 0, 0.75, 0.125], ["N", "8e", 0, 0.25, 0.0567]], "relaxed_in": "r²SCAN", "starting_structure": "a calculated one from the Materials Project"}, "ground_state": {"method": "r²SCAN", "program": "dft", "energy_above_hull_meV_per_atom": 0, "magnetic_order": "none"}, "notes_on_the_results": {"notes": ["The bands have a gap of 1.33 eV, against a gap of 1.33 eV without spin–orbit coupling.", "The sums count the calculated bands' states within 1.2 eV of the band edges, with BoltzTraP2's limit on the Fermi function's argument (fd._FD_XMAX) set to 60. For the second set, our script finds the mean squared velocity at each energy in bins of 0.005 meV, on up to eight randomly shifted k-meshes.", "BoltzTraP2 interpolated the bands from 355 k-points that symmetry leaves distinct, and misses further points near the edges by about 1 meV. The crystal's lattice planes lie up to 13.4 Å apart, so each k-point near a band edge was put on a line of 16 across the zone, at right angles to those planes. As a check, the sums were repeated with lines of half as many, and with a Fourier series that is smoother from one line to the next, each time with other random shifts. That changes the given tables of Seebeck coefficients and conductivities by 1% or less, with a coefficient's size taken as at least 86 μV/K and at most 500.", "The undoped values hang on the gap, and the coefficient above all on the assumption that electrons and holes have the same relaxation time. At 900 K they hold only for a perfect crystal, since a real one's defects can outnumber so few carriers. At 300 and 600 K so few carriers cross the gap that they aren't given.", "A null Seebeck coefficient at one doping is where the Fermi level would lie over 0.5 eV beyond the gap, which wasn't calculated.", "The highest power factor is sought among the dopings of 10¹⁷ to 10²¹ per cm³ that give the coefficient the carriers' own sign, and leave the Fermi level within 0.5 eV of the gap. At 300, 600 and 900 K it is still rising at one of those limits. At 300, 600 and 900 K its coefficient is under 100 μV/K in size, so the carriers' own conduction of heat would leave a poor thermoelectric."]}, "run_times": {"this_property": ["r²SCAN+SOC single point with band energies, 3 runs (14 atoms, 49 k-points): from 8 s (bands at 16 k-points) to 29 s (bands at 75 k-points) on 16 vCPUs (Intel Xeon), summing to 49 s.", "r²SCAN+SOC single point with band energies, 2 runs (14 atoms, 49 k-points, bands at 140 k-points): 74 to 88 s each on 4 vCPUs (Intel Xeon).", "BoltzTraP2, band interpolation and Boltzmann transport, 3 runs (14 atoms, 14 bands): from 16 s (195 irreducible k-points) to 28 s (355 irreducible k-points) on 4 vCPUs (AMD EPYC), summing to 67 s.", "Together these used 28 vCPU-minutes."]}}